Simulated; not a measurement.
{"material": "amorphous SiO₂/largely crystalline HfO₂ with an oxide layer of 50% La and 50% Sr", "family": "dipole layers between amorphous silica and largely crystalline hafnia", "design": {"dopant": "La", "codopant": "Sr", "share": 50}, "added_cations_1e14_per_cm2": {"La": 3.63, "Sr": 3.63}, "method": "Learned potentials made this structure. NEP89 quenched the two films, and PET-MAD relaxed them, and then, with every mass set to 25 u, melted the middle of the stack at 5000 K, held it at 3200 K for 4.5 ps, cooled it to 1400 K in 9 ps and then to 100 K, and relaxed it. r²SCAN at 500 eV (PAW, Γ point, dipole correction) then relaxed it for up to 12 steps, towards 0.12 eV/Å. Atoms tagged 0 stayed where the potentials put them, and those tagged 2 moved as one body. The undoped stacks' and crystalline oxides' values were calculated beforehand in the DFT code, with the same PAW files. A threshold shift is the vacuum step of a blank, which is the same stack with a layer of HfO₂, less this stack's.", "check_against_measurements": "This method missed its check: for six elements, differences between mean shifts were 0.32 V off, where 0.25 was allowed and predicting no change gives 0.44. That supports a large change's direction, and not its size. The other quantities are unchecked. Measured with Sr alone, in other stacks: the most negative of five caps of unknown dose (Kirsch et al., Applied Physics Letters, 2008), whose shifts were 0.25 to 0.6 V in size (Sivasubramani et al., VLSI Symposium 2007).", "limits": "There is no silicon channel, gate metal or fixed charge, and the layer was put at the interface by hand. The potentials have no explicit long-range electrostatics. PET-MAD's energies favour large dipoles more than r²SCAN's do, so it probably exaggerates differences between layers. The slab's free faces can set its gap. The melt's height is fixed by an assumed volume for each oxide, which the added thickness mostly repeats.", "note": "This is one small glass. Its step scatters from glass to glass by 0.6 to 1.2 V, depending on the layer, so only the mean of many is a prediction. A state's shares are as the DFT code divides it among the atoms, and another division would give other shares.", "zero_of_the_shifts": "The blank only adds HfO₂ to HfO₂, which should shift nothing, yet its vacuum step lies 0.26 ± 0.05 V from that of the stack with no layer, for an unknown cause. So the zero of these shifts is unsure by about that much, and those from the blank were mostly more negative than the measured ones.", "threshold_shift_of_all_cells_V": {"mean": -0.976, "standard_error": 0.083, "cells": 127, "mean_from_the_stack_with_no_layer": -0.716}, "r2SCAN": {"vacuum_step_hafnia_less_silica_eV": -0.958, "slab_gap_eV": 3.958, "highest_filled_state_shares": {"Si": 0.0, "O": 0.95, "Hf": 0.04, "La": 0.0, "Sr": 0.01}, "lowest_empty_state_shares": {"Si": 0.01, "O": 0.32, "Hf": 0.1, "La": 0.47, "Sr": 0.1}, "threshold_shift_V": -1.124, "largest_force_left_eV_per_angstrom": 0.186, "dopants": {"La": {"effective_coordination_number": 5.57, "oxygen_bond_angstrom": 2.442, "share_of_its_oxygens_on_Si": 0.67, "share_of_its_oxygens_on_Hf": 0.48}, "Sr": {"effective_coordination_number": 5.27, "oxygen_bond_angstrom": 2.52, "share_of_its_oxygens_on_Si": 0.67, "share_of_its_oxygens_on_Hf": 0.38}}, "Si_O_Si_bridges": 39, "oxygens_on_one_Si": 18, "O_O_bonds": 0}, "structure_from_the_learned_potentials": {"cell_angstrom": [10.5, 10.5, 29.0], "elements": "Si Si Si O O Si O Si O O O O O Si O Si O Si O O O Si O O Si O O O O O Si Si Si O Si Si O Si O O O O Si O Si O O O O O Si Si O O O Si Si O O O Si O O Si O O O O O O O O Hf O O O Hf O O O O O O O O O O O Hf Hf O O O O Hf O Hf Hf Hf Hf Hf O O O O Hf O Hf O Hf Hf O O O O Hf O O Hf O Hf Hf Hf O O Hf Hf O Hf Hf O O O O Hf O O O O O O O O O O O O O La La O Sr O O O O La O Sr Sr Sr La", "tags": "100000100111101010100010000011111100110000011010001111111110111101101000122212212212222111111221112121211212122211211122211221112212212111221221111111111111111111", "positions_angstrom": [[3.226, 4.94, 11.05], [4.351, 6.326, 8.655], [2.448, 8.462, 7.806], [2.838, 4.144, 5.966], [7.627, 9.33, 5.108], [5.653, 1.527, 7.555], [4.94, 0.952, 8.879], [7.677, 0.293, 5.803], [6.146, 0.677, 6.236], [1.31, 8.2, 12.074], [6.793, 4.444, 12.593], [3.985, 6.228, 10.252], [5.622, 8.114, 15.177], [7.079, 5.138, 5.908], [8.08, 10.061, 11.504], [1.261, 4.443, 6.216], [2.513, 4.25, 9.802], [0.442, 7.311, 6.157], [3.254, 0.106, 10.658], [1.574, 8.473, 6.423], [0.241, 3.421, 5.415], [9.214, 2.897, 5.731], [6.082, 5.164, 14.896], [8.537, 1.519, 5.072], [8.112, 7.9, 5.738], [5.745, 7.101, 8.496], [7.882, 7.853, 7.359], [10.353, 6.924, 7.608], [9.987, 2.699, 12.431], [1.871, 1.714, 12.427], [10.474, 7.614, 9.13], [9.276, 10.259, 10.448], [6.109, 5.711, 13.287], [0.155, 6.499, 10.338], [7.291, 6.694, 8.348], [4.309, 4.074, 6.644], [7.126, 7.028, 13.243], [7.017, 10.371, 12.695], [3.362, 9.729, 8.154], [4.557, 2.524, 6.957], [8.149, 4.062, 5.347], [8.451, 0.153, 7.22], [8.473, 1.536, 8.089], [9.569, 8.905, 9.621], [3.371, 0.558, 9.13], [7.405, 5.312, 7.5], [1.457, 8.323, 9.078], [3.285, 7.091, 7.72], [7.002, 2.208, 8.159], [9.685, 7.836, 5.304], [4.109, 8.915, 15.228], [0.781, 6.716, 11.864], [8.062, 6.508, 9.704], [6.845, 1.452, 13.041], [0.466, 2.792, 10.111], [7.107, 8.107, 14.468], [0.574, 1.9, 11.505], [8.921, 1.063, 9.547], [0.76, 3.854, 14.549], [4.376, 4.826, 8.079], [10.157, 2.726, 14.102], [4.663, 6.271, 12.905], [0.068, 0.337, 11.285], [1.569, 3.274, 8.984], [0.984, 4.418, 7.835], [2.361, 1.837, 8.659], [3.154, 8.568, 13.964], [9.368, 2.627, 7.329], [10.17, 6.173, 12.905], [7.318, 6.586, 5.174], [1.026, 5.926, 5.578], [5.529, 4.662, 5.719], [1.186, 9.924, 19.656], [3.786, 6.498, 22.106], [6.273, 1.252, 23.865], [3.786, 9.998, 22.107], [6.345, 2.942, 19.828], [6.316, 6.499, 21.908], [1.069, 6.494, 21.929], [6.838, 1.857, 16.078], [6.272, 4.75, 23.862], [3.474, 1.244, 23.926], [7.912, 9.755, 18.058], [8.713, 8.246, 23.928], [1.028, 4.745, 23.885], [6.273, 8.255, 23.858], [9.043, 2.991, 22.113], [2.838, 10.343, 18.67], [6.679, 10.203, 19.679], [3.917, 8.669, 18.497], [4.697, 2.724, 14.468], [10.327, 4.768, 20.288], [3.498, 8.319, 16.59], [6.315, 10.005, 21.904], [2.325, 6.495, 23.508], [7.651, 1.511, 19.385], [1.078, 6.498, 19.857], [9.077, 4.867, 18.559], [10.16, 1.243, 22.408], [9.045, 8.317, 18.674], [7.566, 9.996, 23.493], [3.213, 5.002, 16.652], [1.07, 9.996, 21.927], [2.321, 7.99, 19.556], [2.111, 5.717, 11.983], [2.325, 2.994, 23.508], [5.212, 6.416, 18.089], [10.158, 4.743, 22.411], [7.759, 6.706, 18.273], [7.566, 6.496, 23.495], [2.325, 9.996, 23.509], [9.042, 9.994, 22.111], [10.322, 6.486, 18.197], [0.031, 9.646, 18.106], [6.318, 2.994, 21.905], [1.128, 3.078, 19.614], [7.989, 7.383, 15.638], [0.401, 1.252, 20.145], [7.566, 2.992, 23.494], [3.473, 8.245, 23.925], [4.904, 4.748, 22.389], [6.698, 2.918, 14.501], [6.385, 6.565, 19.854], [1.07, 2.99, 21.926], [3.788, 2.997, 22.109], [6.619, 6.148, 16.628], [3.812, 4.541, 18.378], [5.077, 4.829, 20.273], [4.903, 8.249, 22.387], [4.906, 1.248, 22.388], [5.541, 9.833, 12.324], [1.029, 8.247, 23.885], [8.712, 4.742, 23.926], [8.102, 4.788, 16.731], [10.159, 8.246, 22.41], [7.584, 4.652, 19.815], [2.747, 2.749, 18.509], [7.634, 9.546, 13.994], [1.03, 1.247, 23.885], [8.716, 1.242, 23.927], [2.291, 4.966, 19.671], [9.043, 6.495, 22.116], [3.472, 4.747, 23.923], [5.064, 8.162, 20.196], [5.24, 1.261, 20.286], [10.236, 3.281, 18.143], [5.392, 9.984, 18.156], [10.355, 8.247, 20.305], [4.254, 1.591, 12.473], [9.8, 5.517, 15.127], [5.452, 3.358, 18.065], [9.02, 1.177, 17.172], [4.228, 0.019, 15.177], [3.972, 3.823, 11.874], [8.765, 3.538, 14.474], [10.264, 1.282, 14.768], [3.796, 8.269, 11.804], [7.638, 8.334, 20.158], [1.046, 10.036, 13.652], [3.196, 4.664, 14.358], [8.736, 4.822, 11.176], [4.574, 1.398, 17.011]]}, "structure_after_r2SCAN": {"cell_angstrom": [10.5, 10.5, 29.0], "elements": "Si Si Si O O Si O Si O O O O O Si O Si O Si O O O Si O O Si O O O O O Si Si Si O Si Si O Si O O O O Si O Si O O O O O Si Si O O O Si Si O O O Si O O Si O O O O O O O O Hf O O O Hf O O O O O O O O O O O Hf Hf O O O O Hf O Hf Hf Hf Hf Hf O O O O Hf O Hf O Hf Hf O O O O Hf O O Hf O Hf Hf Hf O O Hf Hf O Hf Hf O O O O Hf O O O O O O O O O O O O O La La O Sr O O O O La O Sr Sr Sr La", "tags": "100000100111101010100010000011111100110000011010001111111110111101101000122212212212222111111221112121211212122211211122211221112212212111221221111111111111111111", "positions_angstrom": [[3.198, 4.994, 11.034], [4.351, 6.326, 8.655], [2.448, 8.462, 7.806], [2.838, 4.144, 5.966], [7.627, 9.33, 5.108], [5.653, 1.527, 7.555], [4.94, 0.935, 8.861], [7.677, 0.293, 5.803], [6.146, 0.677, 6.236], [1.409, 8.294, 12.096], [6.778, 4.863, 12.594], [3.956, 6.273, 10.24], [5.574, 8.702, 15.032], [7.079, 5.138, 5.908], [7.963, 10.242, 11.406], [1.261, 4.443, 6.216], [2.527, 4.238, 9.8], [0.442, 7.311, 6.157], [3.204, 0.216, 10.64], [1.574, 8.473, 6.423], [0.241, 3.421, 5.415], [9.214, 2.897, 5.731], [6.101, 5.633, 14.861], [8.537, 1.519, 5.072], [8.112, 7.9, 5.738], [5.745, 7.101, 8.496], [7.882, 7.853, 7.359], [10.353, 6.924, 7.608], [9.975, 2.905, 12.388], [1.787, 1.794, 12.471], [10.439, 7.655, 9.129], [9.247, 10.331, 10.451], [6.072, 6.146, 13.258], [0.149, 6.592, 10.372], [7.291, 6.694, 8.348], [4.309, 4.074, 6.644], [6.985, 7.505, 13.105], [7.008, 10.702, 12.642], [3.362, 9.729, 8.154], [4.557, 2.524, 6.957], [8.149, 4.062, 5.347], [8.451, 0.153, 7.22], [8.473, 1.536, 8.089], [9.566, 8.967, 9.653], [3.36, 0.596, 9.102], [7.405, 5.312, 7.5], [1.432, 8.354, 9.059], [3.285, 7.091, 7.72], [7.002, 2.208, 8.159], [9.685, 7.836, 5.304], [4.161, 9.596, 15.105], [0.807, 6.838, 11.875], [8.118, 6.573, 9.673], [6.865, 1.796, 12.984], [0.481, 2.797, 10.086], [7.07, 8.511, 14.393], [0.523, 1.99, 11.514], [8.989, 1.126, 9.522], [0.834, 4.1, 14.483], [4.376, 4.826, 8.079], [10.185, 3.024, 14.052], [4.579, 6.589, 12.892], [-0.02, 0.425, 11.366], [1.578, 3.28, 8.969], [0.984, 4.418, 7.835], [2.365, 1.86, 8.588], [3.194, 9.36, 13.812], [9.368, 2.627, 7.329], [10.191, 6.413, 12.962], [7.318, 6.586, 5.174], [1.026, 5.926, 5.578], [5.529, 4.662, 5.719], [1.209, 10.9, 19.44], [3.835, 7.503, 21.932], [6.322, 2.256, 23.691], [3.835, 11.002, 21.933], [6.347, 3.967, 19.645], [6.365, 7.503, 21.734], [1.118, 7.499, 21.755], [6.848, 2.576, 16.044], [6.322, 5.754, 23.688], [3.523, 2.249, 23.751], [7.956, 10.733, 17.926], [8.762, 9.25, 23.754], [1.077, 5.749, 23.711], [6.322, 9.259, 23.684], [9.092, 3.996, 21.939], [2.844, 11.298, 18.4], [6.717, 11.194, 19.507], [3.942, 9.621, 18.32], [4.73, 3.227, 14.494], [10.442, 5.736, 20.16], [3.449, 9.114, 16.464], [6.364, 11.01, 21.73], [2.374, 7.5, 23.334], [7.67, 2.534, 19.225], [1.129, 7.525, 19.7], [9.17, 5.813, 18.546], [10.21, 2.248, 22.234], [9.036, 9.231, 18.489], [7.615, 11.001, 23.319], [3.031, 5.871, 16.427], [1.119, 11.001, 21.753], [2.366, 9.02, 19.45], [2.049, 5.742, 11.95], [2.374, 3.998, 23.334], [5.214, 7.317, 17.923], [10.207, 5.747, 22.237], [7.794, 7.509, 18.113], [7.615, 7.5, 23.321], [2.374, 11.0, 23.335], [9.091, 10.998, 21.937], [10.361, 7.439, 18.069], [0.052, 10.551, 17.921], [6.367, 3.999, 21.731], [1.284, 4.067, 19.468], [7.94, 7.707, 15.494], [0.482, 2.253, 19.919], [7.615, 3.997, 23.32], [3.522, 9.25, 23.75], [4.953, 5.752, 22.215], [6.726, 3.373, 14.317], [6.389, 7.535, 19.675], [1.119, 3.994, 21.752], [3.838, 4.001, 21.935], [6.632, 6.452, 16.646], [3.812, 5.59, 18.126], [5.105, 5.779, 20.102], [4.952, 9.254, 22.213], [4.954, 2.252, 22.214], [5.515, 10.183, 12.335], [1.078, 9.251, 23.711], [8.761, 5.747, 23.752], [8.267, 5.306, 16.786], [10.208, 9.25, 22.236], [7.638, 5.605, 19.768], [2.961, 3.732, 18.441], [7.7, 9.925, 13.929], [1.078, 2.252, 23.711], [8.764, 2.246, 23.753], [2.356, 6.021, 19.439], [9.092, 7.5, 21.942], [3.521, 5.752, 23.749], [5.087, 9.139, 20.024], [5.263, 2.284, 20.074], [10.48, 4.343, 17.964], [5.425, 10.917, 18.008], [10.363, 9.237, 20.124], [4.123, 1.689, 12.724], [10.003, 5.817, 15.238], [5.648, 4.62, 17.723], [9.09, 2.15, 17.099], [4.39, 0.691, 15.075], [3.979, 3.953, 11.921], [8.828, 3.887, 14.451], [10.257, 1.607, 14.766], [3.803, 8.542, 11.73], [7.649, 9.273, 19.961], [0.839, 10.176, 13.694], [3.171, 5.042, 14.24], [8.766, 4.996, 11.262], [4.623, 2.294, 16.838]]}, "run_times": ["melt and quench of 2 cells with the learned potential PET-MAD, 64 runs (162 atoms): 2,197 to 5,242 s each on 4 vCPUs (AMD EPYC, Intel Xeon).", "r²SCAN relaxation, 128 runs (162 atoms): 117 to 1,333 s each on 16 vCPUs (AMD EPYC, Intel Xeon).", "HSE06 single point, 4 runs (162 atoms): 443 to 691 s each on 16 vCPUs (AMD EPYC)."]}